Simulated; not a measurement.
{"formula": "Rb2Be2Si6O15", "space_group": "Cmc2_1", "property": "relaxed structure and formation energy", "method": {"name": "r²SCAN", "program": "dft", "known_error": "On oxides and halides in our tests, it missed measured formation enthalpies by 0.07 eV per atom and volumes by 1% on average. Its competing phases and elements may have used any of our builds. Put on one zero, their energies agreed within 0.13 meV per atom in nine of ten, but about one magnetic run in fifty ended in another state."}, "notes": ["A learned potential took the relaxation's first steps, and DFT finished it. No distortion of lower symmetry was looked for, except any that an order of spins or orbitals brings, so the crystal may be unstable against one.", "The hull is built from a list of measured and predicted phases of these elements, in the same method. Most of those were relaxed by a learned potential and then loosely by DFT, which in a few left the potential's cell as it was.", "A label such as Rb1 counts that element's sites, in the structure's order.", "The formation energy is relative to bcc Rb, hcp Be, diamond Si and O₂ molecules.", "Our list of phases has no other structure of this formula, so none was compared.", "The gap in r²SCAN is typically 20 to 30% too narrow, by our tests."], "structure": {"cell": {"a": 7.515, "b": 15.518, "c": 11.589}, "sites": [["Rb", "4a", 0, 0.0937, 0], ["Rb", "4a", 0, 0.2424, 0.2813], ["Be", "8b", 0.1506, 0.3796, 0.6461], ["Si", "4a", 0, 0.3519, 0.8831], ["Si", "4a", 0, 0.451, 0.4201], ["Si", "8b", 0.2081, 0.0539, 0.7279], ["Si", "8b", 0.21, 0.207, 0.5516], ["O", "4a", 0, 0.0723, 0.7626], ["O", "4a", 0, 0.1961, 0.517], ["O", "4a", 0, 0.3539, 0.7449], ["O", "4a", 0, 0.4025, 0.5421], ["O", "4a", 0, 0.4467, 0.9392], ["O", "8b", 0.1773, 0.4241, 0.3458], ["O", "8b", 0.1791, 0.3033, 0.9299], ["O", "8b", 0.232, 0.0409, 0.1816], ["O", "8b", 0.2334, 0.372, 0.136], ["O", "8b", 0.2409, 0.2032, 0.108]], "relaxed_in": "r²SCAN", "before_relaxation": {"source": "a guess, made by putting other elements into another crystal's structure, and relaxing or resizing it with learned potentials", "space_group": "Cmc2_1", "cell": {"a": 7.551, "b": 15.51, "c": 11.646}, "sites": [["Rb", "4a", 0, 0.0927, 0], ["Rb", "4a", 0, 0.2379, 0.278], ["Be", "8b", 0.1497, 0.3795, 0.644], ["Si", "4a", 0, 0.3522, 0.881], ["Si", "4a", 0, 0.4502, 0.4177], ["Si", "8b", 0.2074, 0.0535, 0.7269], ["Si", "8b", 0.2087, 0.2069, 0.5491], ["O", "4a", 0, 0.0698, 0.7636], ["O", "4a", 0, 0.1966, 0.5135], ["O", "4a", 0, 0.3538, 0.7431], ["O", "4a", 0, 0.4024, 0.5401], ["O", "4a", 0, 0.4475, 0.9358], ["O", "8b", 0.1764, 0.4234, 0.3433], ["O", "8b", 0.1781, 0.3041, 0.929], ["O", "8b", 0.2332, 0.041, 0.1798], ["O", "8b", 0.2392, 0.3719, 0.1347], ["O", "8b", 0.2421, 0.2031, 0.1049]]}}, "values": {"formation_energy_eV_per_atom": -2.942, "energy_above_hull_meV_per_atom": 3, "cohesive_energy_eV_per_atom": 6.13, "band_gap_eV": 5.53, "gap_is_direct": false, "least_direct_gap_eV": 5.7, "density_g_per_cm3": 2.94, "volume_Å3_per_atom": 13.51, "magnetic_order": "none", "dimensions_of_bonding": 3, "is_polar": true, "nearest_neighbours_Å": {"Be–O": 1.57, "Si–O": 1.58, "Rb–O": 2.77}, "neighbours": {"Rb1": "7 O at 2.77 to 3.02 Å [2 more O at 3.61 Å]", "Rb2": "9 O at 2.77 to 3.21 Å [2 more O at 3.76 Å]", "Be": "4 O at 1.57 to 1.69 Å [BeO₄ tetrahedron, angles 95 to 115°]", "Si1, Si2, Si3 and Si4": "4 O at 1.58 to 1.65 Å [SiO₄ tetrahedron, angles 105 to 115°]", "O1, O2 and O7": "2 Si at 1.64 to 1.65 Å (138 to 149° apart) and 1 Rb at 2.77 to 3.05 Å", "O3 and O4": "1 Si at 1.60 Å and 2 Be at 1.66 to 1.69 Å", "O5": "2 Si at 1.60 and 1.61 Å (148° apart)", "O6": "2 Si at 1.64 and 1.65 Å (144° apart) and 2 Rb at 3.02 and 3.21 Å", "O8": "1 Be at 1.57 Å, 1 Si at 1.58 Å and 1 Rb at 2.85 Å", "O9": "2 Si at 1.62 and 1.63 Å (149° apart) and 1 Rb at 3.15 Å", "O10": "1 Be at 1.58 Å, 1 Si at 1.58 Å and 2 Rb at 2.77 and 2.78 Å"}, "shortest_distances_of_other_pairs_Å": {"Be–Be": 2.26, "Be–Si": 2.93, "Si–Si": 3.07, "Rb–Be": 3.15, "Rb–Si": 3.53, "Rb–Rb": 3.99}, "lowest_mixture_of_other_formulas": [{"formula": "Rb2BeSi4O10", "space_group": "P2_1/c", "share_of_atoms": 0.68, "formation_energy_eV_per_atom": -2.91, "structure_is_by_analogy": true}, {"formula": "SiO2", "space_group": "P3_221", "share_of_atoms": 0.18, "formation_energy_eV_per_atom": -3.021, "structure_is_from": "the Materials Project"}, {"formula": "Be2SiO4", "space_group": "R-3", "share_of_atoms": 0.14, "formation_energy_eV_per_atom": -3.012, "structure_is_from": "the Materials Project"}], "energy_above_that_mixture_meV_per_atom": 3}, "notes_on_the_results": {"notes": ["Through its 4 O, Be shares an edge with 1 Be, and corners with 4 Si. Through their 4 O, Si1 and Si2 each share corners with 2 Be and 3 Si (Si–O–Si 138 to 148°). Through their 4 O, Si3 and Si4 each share corners with 1 Be and 3 Si (Si–O–Si 138 to 149°). That count leaves out Rb.", "The relaxed crystal is itself among the listed phases, one built by analogy with a form of K₂Be₂Si₆O₁₅.", "No moments survive from a start with parallel spins.", "The band gap is indirect, from the zone-boundary point k = (0, 1, 0) to Γ. The least direct gap lies at Γ. Here k is in the reciprocal axes of the conventional cell."]}, "run_times": {"relaxation_and_ground_state": ["The learned potential PET-MAD, first guess at the structure, which DFT may not use (50 atoms): 29 s on 4 vCPUs (AMD EPYC).", "r²SCAN single point, 2 runs (50 atoms): 13 s (18 k-points, spin-polarised) and 30 s (72 k-points) on 16 vCPUs.", "r²SCAN relaxation (50 atoms, 18 k-points, 5 steps): 13 s on 16 vCPUs (AMD EPYC).", "r²SCAN single point with band energies, 2 runs (50 atoms, 18 k-points): 9 s (bands at 8 k-points) and 2.2 min (bands at 42 k-points) on 16 vCPUs.", "Together these used 54 vCPU-minutes."]}}